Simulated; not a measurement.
{"formula": "TbRuGa3", "space_group": "Pm-3m", "property": "relaxed structure and formation energy", "method": {"name": "r²SCAN", "program": "our DFT code", "known_error": "On compounds of trivalent lanthanides with 4f in the core in our tests, it missed measured volumes by 1.5% and five formation enthalpies by 0.1 eV per atom on average. Its competing phases and elements may have used one too. Put on one zero, their energies agreed within 0.13 meV per atom in nine of ten, but about one magnetic run in fifty ended in another state."}, "notes": ["A learned potential took the relaxation's first steps, and DFT finished it. No distortion of lower symmetry was looked for, except any that an order of spins or orbitals brings, so the crystal may be unstable against one.", "The hull is built from a list of measured and predicted phases of these elements, in the same method. Most of those were relaxed by a learned potential and then loosely by DFT, which in a few left the potential's cell as it was.", "The states at the Fermi level are averaged over about 0.1 eV.", "A label such as Ga1 counts that element's sites, in the structure's order.", "Our list of phases has no other structure of this formula, so none was compared.", "Tb is calculated as trivalent, with its 4f electrons held in the core, so their moment and levels are left out. Its PAW file is pslibrary's, regenerated with an added f projector that was set by agreement with VASP.", "Holding 4f in the core leaves false steps in formation energy from one lanthanide to the next. The energy above the hull mostly cancels these steps. A frozen 4f shell overstates the lanthanides' contraction. In our r²SCAN tests against measured cells, insulators' volumes were typically 2% too large with Pr or Nd and 1 to 2% too small with Dy to Tm, against 0.5% too large with Y, La or Lu."], "structure": {"cell": {"a": 6.39}, "sites": [["Tb", "3c", 0, 0.5, 0.5], ["Ru", "3d", 0.5, 0, 0], ["Ga", "1b", 0.5, 0.5, 0.5], ["Ga", "8g", 0.2093, 0.2093, 0.2093]], "relaxed_in": "r²SCAN", "before_relaxation": {"source": "a calculated one from the Materials Project", "space_group": "Pm-3m", "cell": {"a": 6.392}, "sites": [["Tb", "3c", 0, 0.5, 0.5], ["Ru", "3d", 0.5, 0, 0], ["Ga", "1b", 0.5, 0.5, 0.5], ["Ga", "8g", 0.2085, 0.2085, 0.2085]]}}, "values": {"formation_energy_eV_per_atom": -0.642, "energy_above_hull_meV_per_atom": 10, "band_gap_eV": 0.0, "states_at_fermi_level_per_eV_per_atom": 0.34, "unenhanced_sommerfeld_coefficient_mJ_per_K2_per_mol_of_atoms": 0.8, "density_g_per_cm3": 8.96, "volume_Å3_per_atom": 17.39, "magnetic_order_without_4f_moments": "none", "dimensions_of_bonding": 3, "is_polar": false, "nearest_neighbours_Å": {"Ru–Ga": 2.65, "Tb–Ga": 2.95}, "neighbours": {"Tb": "10 Ga (8 at 2.95 and 2 at 3.19 Å) and 4 Ru at 3.19 Å", "Ru": "8 Ga at 2.65 Å and 4 Tb at 3.19 Å [cuboctahedron]", "Ga1": "6 Tb at 3.19 Å and 8 Ga at 3.22 Å", "Ga2": "3 Ru at 2.65 Å, 4 Ga (3 at 2.67 and 1 at 3.22 Å) and 3 Tb at 2.95 Å"}, "lowest_mixture_of_other_formulas": [{"formula": "Tb2Ru5Ga9", "space_group": "I4/mmm", "share_of_atoms": 0.64, "formation_energy_eV_per_atom": -0.576, "structure_is_by_analogy": true}, {"formula": "TbGa2", "space_group": "P6/mmm", "share_of_atoms": 0.36, "formation_energy_eV_per_atom": -0.785, "structure_is_from": "the Materials Project"}], "energy_above_that_mixture_meV_per_atom": 10}, "notes_on_the_results": {"notes": ["The formation energy is relative to hcp Tb (taken without spin, though weak 5d moments would lower it by about 20 meV per atom), hcp Ru and α-Ga.", "The relaxed crystal is itself among the listed phases, one from the Materials Project, and the Materials Project or the COD lists a sample in its space group.", "No lower state came from starting with parallel or opposed spins."]}, "run_times": {"relaxation_and_ground_state": ["The learned potential PET-OMat, first guess at the structure, which DFT may not use (15 atoms): 10 s on 4 vCPUs (AMD EPYC).", "Our DFT code, r²SCAN single point, 7 runs (15 atoms): from 11 s (128 k-points, light settings) to 20 s (128 k-points, spin-polarised, light settings) on 4 vCPUs (AMD EPYC), summing to 2.0 min.", "Our DFT code, r²SCAN single point, 2 runs (30 atoms, spin-polarised, light settings): 21 s (4×4×4 k-mesh) and 28 s (64 k-points) on 16 vCPUs (AMD EPYC).", "Our DFT code, r²SCAN relaxation (15 atoms, 128 k-points, 4 steps): 19 s on 4 vCPUs (AMD EPYC).", "Our DFT code, r²SCAN single point with band energies (15 atoms, 256 k-points, bands at 44 k-points): 8 s on 16 vCPUs (AMD EPYC).", "Together these used 25 vCPU-minutes."]}}